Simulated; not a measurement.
{"formula": "AgGaO(SeO4)", "space_group": "C2/c", "property": "refractive index and optical absorption", "method": {"name": "r²SCAN by independent particles, moved to HSE06's gap, without excitons, local fields, phonons or spin–orbit coupling", "program": "dft", "known_error": "In our tests on 54 crystals with direct gaps over 1.2 eV, it missed the refractive index measured below the gap by 3% on average, while Abbe numbers were about a quarter too high, and absorption near the edge was often only half the measured."}, "notes": ["The onsets share the error of HSE06's gap. In our tests on 80 compounds of Cu or Ag, HSE06 missed the measured gap by 0.35 eV on average, and was usually too narrow.", "The remaining notes are on the crystal's structure and ground state.", "r²SCAN puts Cu's and Ag's filled d levels too high, so such a compound's gap is typically 0.8 to 1.5 eV too narrow, and can close."], "values": {"refractive_index_at_long_wavelengths": 1.92, "electronic_permittivity": 3.7, "refractive_index_at_589_nm": 1.97, "refractive_index_at_589_nm_by_polarisation": {"at 15° from a": 1.95, "along b": 1.96, "at 38° from c": 1.98}, "birefringence_at_long_wavelengths": 0.027, "birefringence_at_589_nm": 0.026, "abbe_number": null, "onset_of_direct_absorption_at_1_per_μm_eV": 3.28, "onset_above_band_gap_eV": 0.77, "onset_of_direct_absorption_at_10_per_μm_eV": 4.69, "direct_absorption_at_589_nm_per_μm": 0, "efficiency_of_an_ideal_solar_cell_0.5_μm_thick_by_direct_absorption_percent": 3.2}, "structure": {"cell": {"a": 6.947, "b": 9.039, "c": 6.822, "beta": 112.84}, "sites": [["Ag", "4e", 0, 0.3259, 0.25], ["Ga", "4a", 0, 0, 0], ["Se", "4e", 0, 0.6802, 0.25], ["O", "4e", 0, 0.066, 0.25], ["O", "8f", 0.1053, 0.2142, 0.6194], ["O", "8f", 0.1775, 0.4274, 0.9231]], "relaxed_in": "r²SCAN", "starting_structure": "a calculated one from the Alexandria database"}, "ground_state": {"method": "r²SCAN", "program": "dft", "energy_above_hull_meV_per_atom": 62, "magnetic_order": "none"}, "notes_on_the_results": {"notes": ["Every transition is moved up by 1.29 eV, which makes the least direct gap 2.68 eV, as in HSE06. The band gap in HSE06 is 2.51 eV, and without phonons nothing is absorbed between the two.", "The transition across r²SCAN's least direct gap, at Γ, is forbidden or nearly so: its Kane energy 2|p|²/m is under 0.01 eV. The first transition at that point whose mean Kane energy is 1 eV or more lies 2.17 eV higher.", "Direct absorption that is under 1 per μm, but can still matter in a thick piece, begins at the least direct gap of 2.68 eV.", "Some polarisation reaches 1 per μm at 3.06 eV, and at 3.70 eV all of them do, a spread of 0.64 eV. The first polarisation lies along b and the last at 8° from c, 90° apart.", "Up to 10 eV, the mean ε₂, smoothed by 0.1 eV, has peaks of 1.5 at 5.4 eV and 4.1 at 9.3 eV.", "The mean index rises by 0.0368 from 656 to 486 nm, for an Abbe number of 26.2, which doesn't count, since the crystal absorbs at or near those wavelengths.", "Sunlight (AM1.5G) offers 6.1 mA/cm² above the band gap of 2.51 eV, of which a film 500 nm thick on a mirror, with no reflection at its front, absorbs 1.6 by direct transitions. With only the radiative loss of a perfect absorber with that gap, a film's efficiency would be 3.2%."]}, "run_times": {"this_property": ["HSE06 single point with band energies (16 atoms, 84 k-points, bands at 5 k-points): 34 s on 16 vCPUs (AMD EPYC).", "r²SCAN single point with independent-particle optics (16 atoms, 84 k-points, 123 bands, k·p interpolation between the k-points): 62 s on 4 vCPUs (AMD EPYC).", "r²SCAN single point with independent-particle optics (16 atoms, 84 k-points, 1 k-point for the optics, 21 empty bands): 20 s on 4 vCPUs (AMD EPYC).", "Together these used 15 vCPU-minutes."]}}